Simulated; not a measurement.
{"formula": "UAs2", "space_group": "P4/nmm", "property": "relaxed structure and ground state", "method": {"name": "rev-vdW-DF2", "program": "VASP 6.6.1", "in_general": "The crystal is relaxed with density functional theory in VASP, a plane-wave PAW code, using rev-vdW-DF2, a nonlocal van der Waals functional, with spin. DFT starts from a learned potential's guess (PET-MAD or PET-OMat) where that lies near the starting structure, and from the starting structure too where the guess goes far. A few collinear magnetic orders are tried wherever a moment survives, and the relaxation keeps the starting symmetry unless such an order lowers it. All this is at 0 K, for perfectly ordered crystals, without zero-point energy, spin–orbit coupling or a Hubbard U. VASP gives the energies, forces and stresses, and our own optimiser moves the atoms and the cell, with the stress corrected for the finite cutoff.", "caveats": ["The moments on uranium are the spins alone, without the orbital moment, which opposes the spin and is usually as large or larger. The real moments on uranium, and their order, may be quite different, and in many such metals they vanish.", "Spin–orbit coupling, which is left out, splits the 5f bands of uranium, and DFT can miss strong correlation in them, so the real states at the Fermi level may be quite different.", "A partly filled f shell can have several states, which VASP didn't search, so this one may not be the lowest. We haven't tested this functional against measurements on such crystals."]}, "notes": ["The moments on uranium are the spins alone, without the orbital moment, which opposes the spin and is usually as large or larger. The real moments on uranium, and their order, may be quite different, and in many such metals they vanish.", "Uranium has no stable isotope, so this crystal is radioactive.", "A partly filled f shell can have several states, which VASP didn't search, so this one may not be the lowest. We haven't tested this functional against measurements on such crystals."], "structure": {"origin_choice": 2, "cell": {"a": 3.952, "c": 8.038}, "sites": [["U", "2c", 0.25, 0.25, 0.2837], ["As", "2a", 0.75, 0.25, 0], ["As", "2c", 0.25, 0.25, 0.6428]], "relaxed_in": "rev-vdW-DF2", "starting_structure": "a measured one from the Crystallography Open Database", "before_relaxation": {"space_group": "P4/nmm", "origin_choice": 2, "cell": {"a": 3.954, "c": 8.116}, "sites": [["U", "2c", 0.25, 0.25, 0.2827], ["As", "2a", 0.75, 0.25, 0], ["As", "2c", 0.25, 0.25, 0.641]]}}, "values": {"volume_Å3_per_atom": 20.93, "density_g_per_cm3": 10.26, "formation_energy_eV_per_atom": -0.666, "band_gap_eV": 0.0, "magnetic_order": "antiferromagnetic", "net_spin_moment_μB_per_formula_unit": 0.0, "largest_atomic_spin_moment_μB": 1.48}, "measured": ["Measured at an unlisted temperature: a = 3.954 Å and c = 8.116 Å (Journal de Physique (Paris) 26, 561, 1965; COD 1541347). The relaxed volume is 1.1% smaller. In the measured cell, the relaxed fractional coordinates put every atom within 0.02 Å of its measured place."], "notes_on_the_results": {"notes": ["Relaxed UAs₂: space group P4/nmm, 6 atoms in the primitive cell, 20.93 Å³ per atom, 10.26 g/cm³", "Neighbours: U has 9 As (4 at 2.86, 1 at 2.89 and 4 at 3.02 Å). As1 has 4 As at 2.79 Å and 4 U at 3.02 Å. As2 has 5 U (4 at 2.86 and 1 at 2.89 Å). The shortest U–U distance is 3.95 Å.", "Formation energy: −0.666 eV per atom, from α-U (space group Cmcm) and grey As (space group R-3m).", "Magnetism: undecided, since the lowest states are too close to rank with confidence. One has a net moment of 1.6 μB per formula unit, and the results here are for another, which is antiferromagnetic, with no net moment. Spins are parallel out to 4.46 Å, and opposed in all of the U–U pairs at 5.35 Å and in none at 5.59 Å. The spins form (001) layers 3.5 to 4.6 Å apart, two up and two down. The moments within atomic spheres, whose radii are about 0.4 of each atom's shortest bond and so grow with it, are U ±1.48, As2 ±0.08 μB.", "This is the lowest state found from seven collinear starts. On the structure relaxed from parallel spins, rougher runs with fewer k-points give the states these energies in meV per U, by the share of U–U pairs that are opposed: this order (none at 3.95 Å, none at 4.47 Å and all at 5.35 Å), −3.9; parallel, 0; none at 3.95 Å, all at 4.47 Å and none at 5.35 Å, +10.7; none at 3.95 Å, all at 4.47 Å and all at 5.35 Å, +10.9; all at 3.95 Å, half at 4.47 Å and half at 5.35 Å, +43. With each relaxed and with the full k-points, this state lies 4.9 meV per U below parallel spins. The list leaves out further states, from +52 up.", "Band gap (rev-vdW-DF2): none, so it is a metal. The density of states at the Fermi level, averaged over about 0.1 eV, is 1.73 per eV per atom. Spin–orbit coupling, which is left out, splits the 5f bands of uranium, and DFT can miss strong correlation in them, so the real states at the Fermi level may be quite different."]}, "run_times": {"this_calculation": ["VASP, rev-vdW-DF2 single point, 12 runs: from 37 s (6 atoms, 192 k-points, light settings) to 5.4 min (12 atoms, 96 k-points, spin-polarised, light settings) on 16 vCPUs, summing to 26 min.", "The learned potential PET-OMat, finite-difference Hessian to precondition DFT's relaxation, 4 runs: from 8 s (6 atoms) to 10 s (12 atoms) on 4 vCPUs (AMD EPYC), summing to 35 s.", "VASP, rev-vdW-DF2 relaxation, 4 runs (spin-polarised): from 2.1 min (6 atoms, 192 k-points, 3 steps) to 15 min (12 atoms, 84 k-points, 4 steps) on 16 vCPUs (AMD EPYC), summing to 30 min.", "VASP, rev-vdW-DF2 single point with band energies (12 atoms, 196 k-points, bands at 75 k-points, spin-polarised): 7.7 min on 16 vCPUs (AMD EPYC).", "Together these used 17 vCPU-hours."]}}